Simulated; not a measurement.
{"formula": "Sc4As2PS", "space_group": "P2/m", "property": "electron–phonon coupling and superconductivity", "method": {"name": "Harmonic phonons and their coupling to the electrons by linear response in r²SCAN, without spin–orbit coupling, and then the isotropic Eliashberg equations, with an assumed μ* of 0.13, the conventional value (arXiv:cond-mat/9604124), which we take at the phonons' root mean square energy", "program": "dft", "known_error": "In our tests on 39 superconductors it gave 0.3 to 5.5 times the measured transition temperature, and typically 1.3 times, on 20 its λ was typically 1.5 times the value inferred from experiment, and a few metals that hardly superconduct, or don't, got transitions of up to 12 K."}, "notes": ["The mesh of phonons stands for a supercell 11 Å wide. The electrons' smearing of 0.4 eV, with which the phonons were calculated, can hide a weak charge-density wave. For the sums over the Fermi surface, the phonons and their coupling were interpolated onto a much denser mesh.", "A transition temperature of zero means that none was found down to 0.1 K."], "caution": "Some of these results are doubtful; see the notes after them.", "values": {"electron_phonon_coupling_lambda": 0.18, "lambda_by_the_element_that_moves": {"Sc": 0.09, "As": 0.04, "P": 0.02, "S": 0.03}, "three_lowest_branches_share_of_lambda_percent": 9, "most_strongly_coupled_share_of_the_zone_that_gives_half_of_lambda_percent": 38, "superconducting_temperature_K": 0.0, "superconducting_temperature_at_other_mu_star_K": {"0.10": 0, "0.16": 0}, "superconducting_temperature_anisotropic_K": 0.0, "sommerfeld_coefficient_with_phonon_enhancement_mJ_per_K2_per_mol_of_formula_units": 5.1, "states_of_both_spins_at_fermi_level_per_eV_per_atom": 0.23, "plasma_energy_eV": 4.0, "root_mean_square_fermi_speed_1e6_m_per_s": 0.71, "coupling_weighted_logarithmic_mean_phonon_energy_meV": 26, "coupling_weighted_root_mean_square_phonon_energy_meV": 29, "lambda_times_mean_square_phonon_energy_meV2": 150, "phonon_energy_below_which_half_of_lambda_lies_meV": 29, "highest_phonon_energy_meV": 41}, "structure": {"cell": {"a": 6.577, "b": 3.798, "c": 6.576, "beta": 109.43}, "sites": [["Sc", "2m", 0.2451, 0, 0.7442], ["Sc", "2n", 0.2471, 0.5, 0.2529], ["As", "1a", 0, 0, 0], ["As", "1e", 0.5, 0.5, 0], ["P", "1f", 0, 0.5, 0.5], ["S", "1g", 0.5, 0, 0.5]], "relaxed_in": "r²SCAN", "starting_structure": "a calculated one from the Alexandria database"}, "ground_state": {"method": "r²SCAN", "program": "dft", "energy_above_hull_meV_per_atom": 8, "magnetic_order": "none"}, "notes_on_the_results": {"notes": ["With an eighth of the points on the mesh for the Fermi surface, λ comes out within 1%. The full mesh's density of states is within 3% of the converged one. The phonons' own mesh wasn't refined. At q = (0, 0.5, 0), q = (0, 0.5, 0.5), q = (0.5, 0, 0), q = (0.5, 0, −0.5), q = (0.5, 0.5, 0) and q = (0.5, 0.5, −0.5) in the reciprocal axes of the cell that is given, where a distortion would double the primitive cell, the phonons are merely interpolated, so an instability there could be missed."]}, "run_times": {"this_property": ["r²SCAN single point (8 atoms, 54 k-points): 4 s on 4 vCPUs (Intel Xeon).", "r²SCAN single point (8 atoms, 616 k-points): 7 s on 16 vCPUs (Intel Xeon).", "r²SCAN relaxation (8 atoms, 250 k-points, 2 steps): 11 s on 16 vCPUs (Intel Xeon).", "r²SCAN DFPT electron–phonon coupling with its ground state, Boltzmann resistivity and Eliashberg equations (8 atoms, 324 k-points, 12-point q-mesh, 6,144-point fine k- and q-mesh): 27 min on 60 vCPUs (Intel Xeon).", "Together these used 27 vCPU-hours."]}}